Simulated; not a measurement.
{"series": "CH3N(CH2)CH2CH2N(CH3)CH3*, on the clean faces of conductors", "what_changes": "the face", "about": "These values are gathered from the members' own records, and the series may have further members that aren't given here. A pair of members is compared in the methods that have both. The methods disagree on it if two put it in opposite orders, each by more than any stated margin, and it's otherwise too close to tell if one is within that margin. Signs are counted likewise. A percentage is null where the mean size is within the margin. Agreement between methods doesn't show that they're right.", "quantities": [{"quantity": "the energy of 6 CH4(g) + 2 NH3(g) → CH3N(CH2)CH2CH2N(CH3)CH3* + 7.5 H2(g), in eV", "methods_and_checks": ["Plane-wave PAW DFT. rev-vdW-DF2 made the structures and vibrations, from starts that learned potentials proposed, and r²SCAN+rVV10, optB88-vdW and RPBE are single points on those structures. optB88-vdW is close kin to rev-vdW-DF2, so their agreement shows little, and RPBE has no dispersion, so it binds large fragments too weakly. A star marks what is adsorbed. Each fragment is alone in its cell on a clean face, where a film that grows is crowded and rough. Energies are electronic, with no zero-point energy unless they say so. Against 9 binding energies of H, O and small molecules on Ru, Rh and Ir, derived from measurements, the mean absolute error was 0.33 eV (29% of the mean size) in rev-vdW-DF2, 0.49 (43%) in r²SCAN+rVV10, 0.33 (29%) in optB88-vdW and 0.29 (25%) in RPBE. In rev-vdW-DF2, all of them were too strong. RPBE's error is mostly that of NH₃ and two alkanes, which it binds too weakly or not at all. In rev-vdW-DF2, 7 differences between them of over 0.2 eV (0.61 on average) were 25% off, and 100% had the right sign. So rev-vdW-DF2 missed our pass mark (0.2 eV and 25%, with differences under 50% off and 85% right in sign). Trends between faces are barely tested. No measured case had a halogen, a precursor or a large ligand, or was on Mo or a compound."], "members": [{"member": "CoAl(110)", "rev-vdW-DF2": 4.7, "r²SCAN+rVV10": 5.22, "optB88-vdW": 4.71, "RPBE": 7.82}, {"member": "CoSi(100)", "rev-vdW-DF2": 4.22, "r²SCAN+rVV10": 4.72, "optB88-vdW": 4.1, "RPBE": 7.43}, {"member": "CoSi₂(110)", "rev-vdW-DF2": 4.49, "r²SCAN+rVV10": 4.99, "optB88-vdW": 4.35, "RPBE": 7.68}, {"member": "CoSi₂(111)", "rev-vdW-DF2": 4.72, "r²SCAN+rVV10": 5.2, "optB88-vdW": 4.71, "RPBE": 7.88}, {"member": "NiAl(100)", "rev-vdW-DF2": 3.86, "r²SCAN+rVV10": 4.47, "optB88-vdW": 3.71, "RPBE": 6.86}, {"member": "NiAl(110)", "rev-vdW-DF2": 5.02, "r²SCAN+rVV10": 5.63, "optB88-vdW": 4.9, "RPBE": 8.11}, {"member": "NiSi(111)", "rev-vdW-DF2": 4.26, "r²SCAN+rVV10": 4.75, "optB88-vdW": 4.18, "RPBE": 7.53}, {"member": "Ni₂Al₃(10-11)", "rev-vdW-DF2": 4.01, "r²SCAN+rVV10": 4.64, "optB88-vdW": 3.87, "RPBE": 6.89}], "agreement": {"margin": 0.05, "all methods but RPBE": {"on_each_member's_sign": {"agree": 8, "disagree": 0}, "on_each_pair's_order": {"agree": 26, "disagree": 0, "too_close_to_tell": 2}}, "all methods": {"on_each_member's_sign": {"agree": 8, "disagree": 0}, "on_each_pair's_order": {"agree": 25, "disagree": 0, "too_close_to_tell": 3}}, "r²SCAN+rVV10 against rev-vdW-DF2": {"on_each_member's_sign": {"agree": 8, "disagree": 0}, "on_each_pair's_order": {"agree": 26, "disagree": 0, "too_close_to_tell": 2}, "mean_difference": 0.542, "mean_absolute_difference_as_percent_of_the_mean_size": 12.3, "mean_absolute_difference_in_changes_between_members_as_percent_of_their_mean_size": 15.0}, "optB88-vdW against rev-vdW-DF2": {"on_each_member's_sign": {"agree": 8, "disagree": 0}, "on_each_pair's_order": {"agree": 26, "disagree": 0, "too_close_to_tell": 2}, "mean_difference": -0.0937, "mean_absolute_difference_as_percent_of_the_mean_size": 2.2, "mean_absolute_difference_in_changes_between_members_as_percent_of_their_mean_size": 14.6}, "RPBE against rev-vdW-DF2": {"on_each_member's_sign": {"agree": 8, "disagree": 0}, "on_each_pair's_order": {"agree": 25, "disagree": 0, "too_close_to_tell": 3}, "mean_difference": 3.12, "mean_absolute_difference_as_percent_of_the_mean_size": 70.6, "mean_absolute_difference_in_changes_between_members_as_percent_of_their_mean_size": 30.9}}}]}